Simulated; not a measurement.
{"formula": "La3In2Ge", "space_group": "P-3m1", "property": "orbital make-up of the electronic states", "method": {"name": "r²SCAN, with Löwdin's projections of the states", "program": "our DFT code", "known_error": "In our tests on 61 crystals, our DFT code and VASP agreed within 0.05 eV on a centre and 1 point on a share nine times in ten, but another choice of orbitals often changes a share by 10 to 60% of itself, and typically moves a centre by 0.1 eV, or by 0.3 for an early metal's d and 0.7 for a metal's p."}, "notes": ["Our DFT code projects the states on free atoms' orbitals, made orthogonal by Löwdin's method, and our own script averages over energy, so counts and shares are approximate.", "A shell's centre is the mean energy of the middle 80% of its filled states, over all its element's atoms, and its marks are the means around their 10% and 90% points. Its count includes its share of the bonds, so a formally empty shell has one too.", "Energies are from the Fermi level, and states are counted down to −12 eV, or −17 for La 5d, In 5s, In 5p, Ge 4s and Ge 4p. A shell may have gaps between its marks, so its centre is a mean and needn't be a level. Weight in a distant band can pull a mark far out, and the centre too.", "Densities of states are of both spins, and are converged to about 5%, except beside narrow peaks and in dips. Those at the Fermi level are averaged over about 0.1 eV, so beside a steep edge they take in its tail.", "The rest of the states lies in shells that aren't named, such as most elements' outer s, or in no orbital, as between the atoms. Most metals' empty p shells aren't projected on, so their neighbours' counts and shares take in part of that weight.", "The d shell of La is wide enough to take in part of the neighbours' states, so its weight in the filled states and at the Fermi level can be too high.", "The f shell of La is empty in the free atom, so its count is mixed in from other states, and its weight in the filled states and at the Fermi level depends much on the projection.", "These states are calculated without spin–orbit coupling, which would split In 5p."], "values": {"filled_shells": {"La 5d": {"electrons_per_atom": 2.2, "centre_eV": -2.09, "lower_mark_eV": -6.1, "upper_mark_eV": -0.4}, "La 4f": {"electrons_per_atom": 0.2, "centre_eV": -1.26, "lower_mark_eV": -3.4, "upper_mark_eV": -0.3}, "In 5s": {"electrons_per_atom": 1.2, "centre_eV": -5.64, "lower_mark_eV": -6.6, "upper_mark_eV": -3.3}, "In 5p": {"electrons_per_atom": 1.9, "centre_eV": -1.83, "lower_mark_eV": -4.2, "upper_mark_eV": -0.7}, "Ge 4s": {"electrons_per_atom": 1.4, "centre_eV": -8.05, "lower_mark_eV": -8.3, "upper_mark_eV": -6.8}, "Ge 4p": {"electrons_per_atom": 2.8, "centre_eV": -1.84, "lower_mark_eV": -2.8, "upper_mark_eV": -0.7}}, "states_at_the_fermi_level_per_eV_per_atom": 0.46, "mean_states_per_eV_per_atom_in_ranges_from_the_fermi_level": {"−1.5 to 0 eV": 0.64, "−0.3 to 0 eV": 0.43, "0 to 0.3 eV": 0.63, "0 to 1.5 eV": 1.22}, "shares_at_the_fermi_level_percent": {"La 5d": 55, "In 5p": 19, "La 4f": 10, "Ge 4p": 7, "In 5s": 3, "Ge 4s": 1, "the rest": 5}, "states_at_the_fermi_level_per_eV_per_atom_of_its_element": {"La 5d": 0.5, "La 4f": 0.089, "In 5s": 0.042, "In 5p": 0.26, "Ge 4s": 0.031, "Ge 4p": 0.19}}, "structure": {"cell": {"a": 5.453, "c": 6.806}, "sites": [["La", "1a", 0, 0, 0], ["La", "2d", "1/3", "2/3", 0.3776], ["In", "2d", "1/3", "2/3", 0.871], ["Ge", "1b", 0, 0, 0.5]], "relaxed_in": "r²SCAN", "starting_structure": "a calculated one from the Alexandria database"}, "ground_state": {"method": "r²SCAN", "program": "our DFT code", "energy_above_hull_meV_per_atom": 107, "magnetic_order": "none"}, "notes_on_the_results": {"notes": ["Within 1.5 eV of the Fermi level the density of states, per eV and atom and averaged over about 0.1 eV, is highest (1.87) at the upper end of that range. Within 1.5 eV of the Fermi level it is lowest (0.31) at −0.35 eV."]}, "run_times": {"this_property": ["Our DFT code, r²SCAN single point with density of states (6 atoms, 320 k-points, 1,960-point k-mesh for the density of states): 15 s on 16 vCPUs (AMD EPYC)."]}}